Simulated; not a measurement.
{"formula": "Ag6AuZn2", "space_group": "C2/m", "property": "optical response and colour of a metal", "method": {"name": "r²SCAN", "program": "dft", "known_error": "In our tests on 21 metals, its reflectance near 633 nm missed the measured one by 4 percentage points in the median, but by 19 to 28 in copper, TiN and AuAl₂, and in an earlier test by 38 in VN."}, "notes": ["The spectrum is that of independent particles, without local fields or spin–orbit coupling. The free electrons' damping isn't calculated, but taken as 0.1 eV. The transitions between bands are smeared by 0.1 eV, and their lifetimes, which would smooth peaks and dips, are left out.", "A reflectance is a flat surface's at normal incidence, and the colour is that of its mirror reflection in daylight. They and ε are means over polarisations. The film is free-standing and has that mean ε, and the sunlight is AM1.5G. The sphere is far smaller than the wavelength, and a value for a range is a mean over photon energy.", "r²SCAN puts the filled d bands of Ag too high, so any transitions from them begin too low, in a true metal by some tenths of an eV.", "The lowest plasmon is taken as the first energy at which ε₁ rises through zero with an ε₂ under 2, or under 5 if that zero is sharp."], "values": {"unscreened_plasma_energy_of_free_electrons_eV": 7.64, "least_unscreened_plasma_energy_over_polarisations_eV": 7.08, "polarisation_of_plasmon_and_onset": "in the direction in which the crystal conducts best", "lowest_plasmon_eV": null, "interband_onset_eV": null, "reflectance_percent": {"450 nm": 72, "550 nm": 86, "633 nm": 89, "650 nm": 89}, "permittivity_at_633_nm": {"ε1": -19, "ε2": 5.6}, "interband_ε2": {"0.5 eV": 83, "0.75 eV": 41, "1 eV": 29, "1.25 eV": 15, "1.5 eV": 9.0, "2 eV": 4.6, "3 eV": 3.6, "5 eV": 3.7}, "plasmonic_quality_−ε1/ε2_at_633_nm": 3.4, "colour_CIELAB": {"L*": 94, "a*": -2, "b*": 10, "C*": 10}, "sunlight_absorbed_by_an_opaque_piece_percent": 14, "daylight_through_a_10_nm_film_percent": 44, "width_of_hyperbolic_range_eV": 0.0, "absorption_of_a_small_sphere_in_water_um2_per_um3": {"400 to 700 nm": 30, "700 to 1350 nm": 1.2}, "mean_interband_ε2_from_800_to_2500_nm": 30}, "structure": {"cell": {"a": 10.559, "b": 2.964, "c": 10.035, "beta": 107.99}, "sites": [["Ag", "4i", 0.0198, 0, 0.3522], ["Ag", "4i", 0.3121, 0, 0.4131], ["Ag", "4i", 0.3293, 0, 0.1248], ["Au", "2a", 0, 0, 0], ["Zn", "4i", 0.3502, 0, 0.794]], "relaxed_in": "r²SCAN", "starting_structure": "a calculated one from the Alexandria database"}, "ground_state": {"method": "r²SCAN", "program": "dft", "energy_above_hull_meV_per_atom": 15, "magnetic_order": "none"}, "notes_on_the_results": {"notes": ["The free electrons' plasma energy is 7.64 eV (8.2 along b, 7.6 at 37° from a and 7.1 at 19° from c). The plasmon is given for light polarised in the direction in which the crystal conducts best. That polarisation's ε₁ first rises through zero at 6.57 eV, but with an ε₂ of 2.7 that is too damped to count as a plasmon. With such a loss a zero counts only if its width is under a fifth of its energy, and this one's width is more than that energy. That polarisation has no plasmon up to 22 eV.", "Up to 8 eV, the mean ε₂ of the transitions between bands has a local peak of 5.1 at 3.8 eV. For light polarised in the direction in which the crystal conducts best, the ε₂ of the transitions between bands is already over 1 at 0.3 eV, the lowest energy that is looked at, so no onset is given.", "At 633 nm, depending on the polarisation, the reflectance runs from 84 to 93%, a contrast of 9 points.", "Between 0.5 and 5 eV, a small sphere of it in water absorbs with its most prominent peak at 3.00 eV, where its cross-section for each volume is 89 μm² per μm³ and ε is −3.8 + 2.2i for the polarisation that absorbs most. The sphere's plasmon needs ε₁ near −3.5 and a small ε₂.", "From 6.57 eV to 6.92 eV, ε₁ is negative for one polarisation and positive for another. But to count as hyperbolic it has to be larger in size than ε₂ in both, and no such range is 0.05 eV wide. Within that stretch it comes nearest at 6.77 eV, where ε is −0.11 + 2.4i nearly perpendicular to the ab plane and 0.12 + 2.5i at 7° from a."]}, "run_times": {"this_property": ["r²SCAN single point with independent-particle optics (9 atoms, 441 k-points, 125 bands, k·p interpolation between the k-points): 3.2 min on 4 vCPUs (AMD EPYC)."]}}